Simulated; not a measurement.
{"title": "The resistivity that dilute W adds to Rh", "method": "Plane-wave PAW DFT in our DFT code, at 570 eV with a Fermi–Dirac smearing of 0.1 eV. In a small cell of 64 sites, r²SCAN relaxed each defect from one or more shaken starts with no symmetry, and the lowest end was searched for lower electronic and magnetic states in each functional but LAK, which is run without spin, and only where r²SCAN finds no moment. A moment that gains under 0.01 eV is dropped. That form, and up to two within 0.2 eV of it, were then relaxed with their symmetry held in a large cell of 216 sites at the crystal's own lattice, which chose between them. The resistivity is that of a lone defect in the infinite metal, to all orders in the large cell's self-consistent potential (on 4×4×4 k-points), and is averaged over its equivalent sites and orientations. One at.% is one defect for each 100 of the crystal's atoms. PBEsol, RPBE and LAK take the same structure, scaled to their own volume of the crystal. It's the cold, dilute limit, with no phonons, clusters or Kondo effect, and with no spin–orbit coupling unless that is named.", "our tests": "In our r²SCAN tests on about ten symmetric defects in six good metals, a denser mesh or a smearing of 0.04 eV changed the resistivity by at most 2%, and a cell of half the size by at most 4% (or 5% for one very weak scatterer). On 28 impurities' places, about twice as many fresh starts of the same kinds found nothing lower by more than about 0.01 eV, but other kinds of start often did. The functionals' spread is no bound on the error. Where H, B, C, N, O, F, P, S, Cl or Ar stands for a host atom, it was also searched from farther off that site. That found a lower form or pair at about one site in five, as their records say. Other guests had that search only in a few roomy hosts. About 600 of the searched sites also had a wider search in VASP, which led to a still lower form or pair at about 4% of them, so some of the rest probably have one too.", "lab check": "This method passed its lab check on elemental metals. The main method differed from the measured residual resistivities of 67 solutes and vacancies, in 12 elemental metals, by 30% on average, where our limit for passing is 35%. The 6 vacancies were off by a factor of 1.6 on average (5 too high), and the 12 solutes in cobalt by a factor of 1.6 on average (11 too low). The worst was a magnetic solute, too low by a factor of 4.9 in r²SCAN, but within a quarter in three other functionals. The main method differed from 6 less certain values, among them Ru's only two, by a factor of 2.3 on average. We found no measurement for Rh, Ir or a compound.", "host": {"formula": "Rh", "structure": "fcc", "space group": "Fm-3m (225)", "a, b and c in r²SCAN, Å": [3.802, 3.802, 3.802]}, "defects": [{"defect": "W on the Rh site", "the added resistivity in the dilute limit, in µΩ·cm per at.%, as a mean over directions": {"r²SCAN": 2.22, "PBEsol": 2.11, "RPBE": 2.19, "LAK": 2.44}, "the methods' range, as % of their mean": 15, "that resistivity from the small cell, in r²SCAN": {"relaxed": 2.14, "with the host's atoms left on their sites": 2.08, "relaxed, with spin–orbit coupling": 2.36}, "the relaxed defect, in r²SCAN": {"nearest atoms' distances from it, Å (and those of their sites in the perfect crystal)": ["12 Rh at 2.67 (2.69)"], "largest move of a host atom, Å": 0.03, "swelling of the crystal at a fixed number of sites, Å³, from the stress": 1.9, "Bader charge, e": 1.19}, "search": {"starts": 1}}], "series": ["The resistivity of W in place of an atom in conductors for wiring", "The resistivity of foreign atoms on the Rh site of Rh"], "structures, in r²SCAN": {"crystal": {"primitive vectors, Å": [[0.0, 1.9011, 1.9011], [1.9011, 0.0, 1.9011], [1.9011, 1.9011, 0.0]], "atoms, Å": ["Rh 0 0 0"], "supercell, in primitive vectors": [[6, 0, 0], [0, 6, 0], [0, 0, 6]]}, "W on the Rh site": {"place in the crystal, Å": [0.0, 0.0, 0.0], "nearest atoms, from there": ["W 0 0 0", "Rh 1.889 1.889 0", "Rh -1.889 -1.889 0", "Rh 1.889 0 1.889", "Rh 0 -1.889 1.889", "Rh -1.889 0 -1.889", "Rh 0 1.889 -1.889", "Rh 0 1.889 1.889", "Rh -1.889 0 1.889", "Rh -1.889 1.889 0", "Rh 0 -1.889 -1.889", "Rh 1.889 0 -1.889", "Rh 1.889 -1.889 0", "Rh 0 0 3.807", "Rh 0 3.807 0", "Rh -3.807 0 0", "Rh 3.807 0 0", "Rh 0 -3.807 0", "Rh 0 0 -3.807"]}}, "run_times": ["r²SCAN relaxation of the perfect crystal in our DFT code (1 atoms): 4 s on 8 vCPUs (AMD EPYC).", "r²SCAN relaxations from several starts, without symmetry, in our DFT code (64 atoms): 2,092 s on 16 vCPUs (AMD EPYC).", "r²SCAN search for lower electronic states in our DFT code (64 atoms): 1,505 s on 16 vCPUs (AMD EPYC).", "PBEsol stresses of the perfect crystal, for its volume, in our DFT code (1 atoms): 6 s on 8 vCPUs (AMD EPYC).", "PBEsol search for lower electronic states in our DFT code (64 atoms): 231 s on 16 vCPUs (AMD EPYC).", "RPBE stresses of the perfect crystal, for its volume, in our DFT code (1 atoms): 6 s on 8 vCPUs (AMD EPYC).", "RPBE search for lower electronic states in our DFT code (64 atoms): 255 s on 16 vCPUs (AMD EPYC).", "r²SCAN relaxation in our DFT code (216 atoms): 184 s on 16 vCPUs (AMD EPYC).", "r²SCAN residual resistivity in our DFT code, 3 runs (64 to 216 atoms): 66 to 543 s each on 16 vCPUs (AMD EPYC).", "PBEsol residual resistivity in our DFT code (216 atoms): 673 s on 16 vCPUs (AMD EPYC).", "RPBE residual resistivity in our DFT code (216 atoms): 787 s on 16 vCPUs (AMD EPYC).", "LAK stresses of the perfect crystal, for its volume, in our DFT code (1 atoms): 7 s on 8 vCPUs (AMD EPYC).", "LAK residual resistivity in our DFT code (216 atoms): 785 s on 16 vCPUs (AMD EPYC).", "r²SCAN+SOC residual resistivity in our DFT code (64 atoms): 425 s on 16 vCPUs (AMD EPYC).", "r²SCAN single point on the perfect supercell in our DFT code, 2 runs (64 to 216 atoms): 8 to 53 s each on 16 vCPUs (AMD EPYC).", "PBEsol single point on the perfect supercell in our DFT code (216 atoms): 42 s on 16 vCPUs (AMD EPYC).", "RPBE single point on the perfect supercell in our DFT code (216 atoms): 40 s on 16 vCPUs (AMD EPYC).", "r²SCAN stresses of the perfect crystal, for its volume, in our DFT code (1 atoms): 9 s on 8 vCPUs (AMD EPYC)."]}